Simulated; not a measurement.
{"material": "amorphous Si₄₆Ge₂₉Al₁₃B₁₂ oxide", "nominal_atomic_percent": {"Al": 4.52, "B": 4.17, "Ge": 10.09, "O": 65.22, "Si": 16.0}, "how_its_cells_were_made": "The learned potential PET-MAD-S 1.6 cooled 6 melts of about 100 atoms (starting temperature 3900 to 4500 K) at 110 to 120 K/ps, with its pressure corrected to DFT's, to 45% of their starting temperature, and then to 300 K in a few ps. VASP, in r²SCAN+rVV10 without spin, then relaxed each glass's atoms and volume at 0 K. Springs kept the hot anions from pairing. So fast a quench leaves more disorder than a real glass has, and the composition may really crystallise or unmix.", "cell": "Number 2 of 6. One cell's values scatter about the glass's.", "atoms_in_the_cell": {"Al": 5, "B": 5, "Ge": 10, "O": 67, "Si": 16}, "structure": {"method": "A learned potential's quench, last relaxed in r²SCAN+rVV10 by our DFT code.", "cubic_cell_side_angstrom": 11.67, "positions_angstrom": {"Al": [[7.37, 10.25, 2.34], [5.35, 3.41, 7.92], [9.31, 5.68, 3.97], [5.5, 7.89, 6.22], [3.69, 5.68, 7.79]], "B": [[10.26, 6.73, 5.73], [7.25, 8.76, 7.86], [8.1, 3.7, 8.54], [10.89, 1.04, 1.06], [5.68, 5.24, 5.67]], "Ge": [[2.06, 9.64, 8.89], [10.05, 10.24, 0.16], [4.06, 10.71, 4.56], [10.12, 3.9, 6.51], [8.27, 0.88, 1.34], [8.41, 3.46, 11.23], [5.4, 8.69, 0.53], [1.25, 9.25, 0.13], [2.72, 6.91, 5.01], [1.64, 6.05, 0.19]], "O": [[5.03, 4.87, 6.87], [0.45, 1.56, 1.27], [6.86, 3.31, 2.5], [0.2, 9.62, 6.18], [10.44, 5.3, 5.43], [6.19, 6.46, 5.53], [6.77, 8.88, 1.51], [1.12, 8.3, 8.25], [4.23, 10.41, 2.88], [10.4, 9.4, 8.33], [11.61, 5.81, 0.38], [9.78, 5.74, 2.34], [3.73, 9.32, 9.22], [2.49, 3.0, 1.83], [1.32, 10.23, 10.36], [4.94, 2.85, 0.84], [5.71, 4.27, 4.71], [6.95, 2.02, 4.79], [5.42, 1.97, 7.0], [8.32, 4.32, 4.39], [2.49, 10.3, 5.12], [2.0, 10.89, 7.67], [5.73, 8.14, 10.59], [1.87, 7.7, 11.31], [4.54, 10.2, 0.3], [11.26, 9.13, 0.7], [2.51, 5.81, 1.68], [3.9, 6.58, 3.76], [10.81, 7.24, 6.85], [2.33, 4.97, 10.69], [7.99, 1.76, 11.54], [2.11, 5.23, 7.28], [4.26, 7.67, 1.36], [3.99, 3.97, 8.92], [8.99, 3.66, 9.6], [10.74, 0.18, 11.65], [8.55, 3.8, 7.22], [5.79, 8.32, 7.98], [8.82, 10.69, 1.33], [6.79, 3.65, 8.8], [1.12, 7.07, 4.76], [0.06, 4.0, 2.27], [9.46, 7.24, 4.8], [7.27, 8.78, 6.35], [6.89, 0.29, 2.17], [3.77, 7.23, 6.4], [4.63, 0.62, 4.92], [7.66, 10.04, 8.4], [0.65, 0.47, 5.76], [8.19, 7.85, 8.48], [7.02, 4.38, 0.12], [11.29, 4.24, 7.73], [1.43, 2.94, 6.26], [9.86, 1.39, 1.92], [2.99, 2.39, 10.93], [9.84, 3.85, 0.46], [10.6, 2.5, 5.57], [0.97, 2.11, 3.82], [4.08, 6.7, 9.09], [2.1, 10.06, 1.41], [1.58, 3.14, 8.9], [5.24, 9.51, 5.26], [5.17, 5.27, 1.83], [6.8, 11.48, 6.11], [7.6, 9.99, 4.01], [9.13, 9.51, 10.58], [3.45, 0.69, 1.24]], "Si": [[1.2, 3.93, 7.53], [2.74, 3.61, 9.91], [4.78, 8.1, 9.29], [3.97, 6.31, 2.15], [11.45, 8.61, 7.38], [3.47, 2.23, 0.8], [5.99, 3.98, 1.31], [6.91, 10.05, 5.41], [3.56, 10.78, 1.44], [0.98, 2.69, 2.32], [8.94, 9.21, 9.01], [1.33, 10.76, 6.19], [10.7, 4.88, 1.37], [7.0, 3.49, 4.1], [5.96, 1.17, 5.75], [0.48, 2.01, 5.34]]}}, "density": {"method": "The volume that VASP's r²SCAN+rVV10 gave after the learned potential's quench.", "known_error": "It was 4% from the measured density (root mean square) in 45 oxide glasses and dense films.", "g_per_cm3": 2.55}, "thermal_conductivity": {"method": "Calculated by the harmonic theory of Allen and Feldman, in r²SCAN+rVV10 without spin, by our plane-wave PAW DFT code. That relaxed the cell's atoms again at its volume, to 0.003 eV/Å, and found its force constants by perturbation theory, at 500 eV and Γ. They were interpolated to 4×4×4 wavevectors, with the long-ranged forces of the Born charges. A mode's diffusivity sums its couplings to the others by the heat flux, and we gave that sum's delta function a Gaussian's standard deviation of 1.4 meV, which is four spacings of the lower half of the modes. The modes have Bose–Einstein statistics, and the structure is frozen at every temperature. Anharmonicity, the long free paths of sound waves, any electrons' heat and a film's interfaces are left out.", "known_error": "It usually reads low, and it failed its check on films. For about 55 bulk oxide glasses at room temperature, it gave a median 0.8 of the measured value, and 0.65 to 1.1 for eight in ten. About a quarter of those were measured as diffusivities, which we multiplied by our own heat capacities. For 19 oxide and nitride films the median was 0.8 too, but that range was 0.5 to 1.6, and it predicted the changes between one laboratory's films no better than assuming none. In–Zn and In–Ga–Zn oxides read 0.45 to 0.75, and no oxide of Hf or Zr could be checked. Other temperatures are nearly unchecked, and the cold values can be much lower still, as Si₃N₄'s was at 100 K.", "at_300_k_w_per_m_k": 0.703, "along_x_y_and_z_at_300_k_w_per_m_k": [0.66, 0.647, 0.802], "by_temperature_w_per_m_k": {"100 K": 0.41, "150 K": 0.531, "200 K": 0.608, "250 K": 0.663, "300 K": 0.703, "400 K": 0.759, "500 K": 0.794, "600 K": 0.818}}, "dielectric_response": {"method": "Perturbation theory in r²SCAN+rVV10 by our DFT code, on a shifted 2×2×2 mesh, with the ions' part from the harmonic modes at Γ. One soft mode can dominate that part in a cell.", "known_error": "These weren't themselves checked against measurements. In 356 oxide cells both constants were a median 2% above those of a method in VASP, whose static constant erred by about 25% against measured oxides. That one was 1.6 to 1.8 times too high for five of nine films with much La or Zr, and only 0.4 to 0.6 of the four highest measured constants, those of Nb₂O₅, SrTa₂O₆, LaLuO₃ and a bismuth borate.", "electronic_dielectric_constant": 2.25, "static_dielectric_constant": 4.49, "mean_born_charges_e": {"Al": 2.68, "B": 2.12, "Ge": 3.09, "O": -1.59, "Si": 3.24}}, "run_times": ["r²SCAN+rVV10 relaxation, perturbation theory with a field and Allen–Feldman sums in our DFT code (103 atoms): 550 s on 16 vCPUs (AMD EPYC)."]}